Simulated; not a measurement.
{"formula": "SrMg5Sn2", "space_group": "Immm", "property": "relaxed structure and formation energy", "method": {"name": "r²SCAN", "program": "dft", "known_error": "On alloys and other crystals with few anions or none in our tests, it missed measured formation enthalpies by 0.05 eV per atom and volumes by 1.5% on average. Its competing phases and elements may have used any of our builds. Put on one zero, their energies agreed within 0.13 meV per atom in nine of ten, but about one magnetic run in fifty ended in another state."}, "notes": ["A learned potential took the relaxation's first steps, and DFT finished it. No distortion of lower symmetry was looked for, except any that an order of spins or orbitals brings, so the crystal may be unstable against one.", "The values with spin–orbit coupling rest on a further run, with no atom moved. All the others leave it out.", "The hull is built from a list of measured and predicted phases of these elements, in the same method. Most of those were relaxed by a learned potential and then loosely by DFT, which in a few left the potential's cell as it was.", "The states at the Fermi level are averaged over about 0.1 eV.", "A label such as Mg1 counts that element's sites, in the structure's order.", "The formation energy is relative to fcc Sr (ferromagnetic in r²SCAN, unlike the real metal; the moments lower that metal by about 8 meV per Sr atom), hcp Mg and grey Sn.", "Our list of phases has no other structure of this formula, so none was compared.", "r²SCAN puts grey tin, the reference for Sn, about 0.1 eV per atom too far below white tin, the metal (against the real difference in Mehl et al., arXiv:2010.07168). So a metal's formation energy can be about 0.1 eV too high for each Sn atom, as our fit to measured intermetallics also finds, with a wide scatter. That changes its energy above the hull only where elemental Sn is a competing phase."], "values": {"formation_energy_eV_per_atom": -0.3, "energy_above_hull_meV_per_atom": 47, "cohesive_energy_eV_per_atom": 2.41, "band_gap_eV": 0.0, "states_at_fermi_level_per_eV_per_atom": 0.28, "unenhanced_sommerfeld_coefficient_mJ_per_K2_per_mol_of_atoms": 0.67, "density_g_per_cm3": 3.5, "volume_Å3_per_atom": 26.51, "magnetic_order": "none", "formation_energy_with_spin_orbit_eV_per_atom": -0.301, "band_gap_with_spin_orbit_eV": 0.0, "states_at_fermi_level_with_spin_orbit_per_eV_per_atom": 0.28, "dimensions_of_bonding": 3, "is_polar": false, "nearest_neighbours_Å": {"Mg–Sn": 2.89, "Sr–Sn": 3.47}, "neighbours": {"Sr": "4 Sn at 3.47 Å and 8 Mg at 3.87 Å", "Mg1": "2 Sn at 2.89 Å and 8 Mg at 3.17 Å", "Mg2": "3 Sn (1 at 2.90 and 2 at 3.03 Å), 6 Mg at 3.07 to 3.46 Å and 2 Sr at 3.87 Å", "Sn": "7 Mg (1 at 2.89, 2 at 2.90 and 4 at 3.03 Å) and 2 Sr at 3.47 Å"}, "lowest_mixture_of_other_formulas": [{"formula": "Mg2Sn", "space_group": "Fm-3m", "share_of_atoms": 0.375, "formation_energy_eV_per_atom": -0.26, "structure_is_from": "the Materials Project"}, {"formula": "SrMgSn", "space_group": "Pnma", "share_of_atoms": 0.375, "formation_energy_eV_per_atom": -0.667, "structure_is_from": "the Materials Project"}, {"formula": "Mg", "share_of_atoms": 0.25}], "energy_above_that_mixture_meV_per_atom": 47}, "structure": {"cell": {"a": 4.53, "b": 8.484, "c": 11.035}, "sites": [["Sr", "2a", 0, 0, 0], ["Mg", "2d", 0.5, 0, 0.5], ["Mg", "8l", 0, 0.181, 0.3557], ["Sn", "4j", 0.5, 0, 0.2384]], "relaxed_in": "r²SCAN", "before_relaxation": {"source": "a calculated one from the Alexandria database", "space_group": "Immm", "cell": {"a": 4.548, "b": 8.536, "c": 11.083}, "sites": [["Sr", "2a", 0, 0, 0], ["Mg", "2d", 0.5, 0, 0.5], ["Mg", "8l", 0, 0.1816, 0.357], ["Sn", "4j", 0.5, 0, 0.2381]]}}, "notes_on_the_results": {"notes": ["The relaxed crystal is itself among the listed phases, one from Alexandria.", "No moments survive from a start with parallel spins.", "It has no gap, as the valence and conduction bands overlap, by at least 0.68 eV.", "With spin–orbit coupling it has no gap, as the valence and conduction bands overlap by at least 0.69 eV. Without it there is none, as they overlap by at least 0.68 eV. The two overlaps come from different k-points, so a change in them needn't all be the coupling's."]}, "run_times": {"relaxation_and_ground_state": ["The learned potential PET-MAD, first guess at the structure, which DFT may not use (8 atoms): 12 s on 4 vCPUs (Intel Xeon).", "r²SCAN single point, 4 runs (8 atoms): from 9 s (45 k-points, spin-polarised) to 12 s (192 k-points, spin-polarised, light settings) on 4 vCPUs, summing to 43 s.", "r²SCAN relaxation (8 atoms, 192 k-points, 5 steps): 26 s on 4 vCPUs (Intel Xeon Platinum 8175M).", "r²SCAN single point with band energies, 3 runs (8 atoms, 288 k-points): from 13 s (bands at 43 k-points) to 32 s (bands at 193 k-points) on 4 vCPUs, summing to 61 s.", "r²SCAN single point with band energies (8 atoms, 288 k-points, bands at 599 k-points): 3 s on one H100 GPU.", "r²SCAN single point with density of states (8 atoms, 128 k-points, 1,024-point k-mesh for the density of states): 9 s on 4 vCPUs (Intel Xeon 6975P-C).", "r²SCAN+SOC single point with density of states (8 atoms, 128 k-points, 1,024-point k-mesh for the density of states): 74 s on 4 vCPUs (Intel Xeon Platinum 8488C).", "r²SCAN+SOC single point with band energies (8 atoms, 128 k-points, bands at 12 k-points): 14 s on 4 vCPUs (Intel Xeon 6975P-C).", "Together these used 16 vCPU-minutes and 3 s of an H100."]}}